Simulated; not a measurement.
{"formula": "LaSeF", "space_group": "P6_3/mmc", "property": "surface energy and band edges", "of": {"face": "(1 0 -1 0)", "termination": "F (out of LaF), with La (out of LaF) at 1.22 Å and 2 Se at 2.44 Å beneath it as cut"}, "method": {"name": "r²SCAN on a slab, with HSE06 for the band edges that are marked so", "program": "dft", "known_error": "In our tests on ten faces, ionisation energies were on average 0.4 eV off in HSE06 and 0.8 in r²SCAN, and up to 1.1 and 1.7 too low (MgO), and seven faces' affinities 0.3 and 0.4 eV off on average, and up to 0.9 and 1.2; the surface energy is untested."}, "notes": ["The cut isn't flat, but goes round some atoms.", "The cut breaks 11.5 La–Se (3.19 Å) and 5.7 La–F (2.44 Å) bonds per nm², for the two new faces together.", "The slab is bare and stoichiometric. A learned potential (PET-OMat) chose its cut and starting positions, from which r²SCAN relaxed it, with its middle held. A reconstruction may have been missed.", "The remaining notes are on the crystal's structure and ground state.", "The gap in r²SCAN is typically 20 to 30% too narrow, by our tests."], "caution": "The crystal's structure or ground state is in some doubt; see the notes after the results.", "structure": {"cell": {"a": 4.223, "c": 8.247}, "sites": [["La", "2c", "1/3", "2/3", 0.25], ["Se", "2a", 0, 0, 0], ["F", "2d", "1/3", "2/3", 0.75]], "relaxed_in": "r²SCAN", "starting_structure": "a calculated one from the Materials Project", "slab": {"atoms": 36, "thickness_A": 21.9, "surface_cell": {"a": 4.22, "b": 8.25, "gamma": 90.0}}}, "values": {"surface_energy_J_per_m2": 0.61, "ionisation_energy_eV": 5.26, "electron_affinity_eV": 3.11, "ionisation_energy_hse06_eV": 5.55, "electron_affinity_hse06_eV": 2.93, "gap_at_face_eV": 2.14, "tensile_surface_stress_averaged_over_directions_N_per_m": 2.2, "outer_atoms_move_out_from_slab_middle_A": {"F": -0.09}}, "ground_state": {"method": "r²SCAN", "program": "dft", "energy_above_hull_meV_per_atom": 0, "magnetic_order": "none"}, "notes_on_the_results": {"notes": ["The remaining notes are on the crystal's structure and ground state.", "Only estimates put some other structures of this formula higher, so one may still be lower. They rest partly on a stored DFT result in the DFT code's r²SCAN+D4, shifted by a fit to the scale of the DFT code's r²SCAN, and partly on structures that a learned potential relaxed, and DFT didn't."]}, "run_times": {"this_property": ["The learned potential PET-OMat, first guess at the structure, which DFT may not use (6 atoms): 14 s on 4 vCPUs (AMD EPYC).", "The learned potential PET-OMat, screening and relaxations of candidate slabs, 3 runs (at most 128 atoms): from 29 s (1 face) to 5.5 min (13 faces) on 16 vCPUs (AMD EPYC), summing to 7.0 min.", "r²SCAN relaxation in a fixed cell, 8 runs (cell with vacuum): from 13 s (24 atoms, 12 k-points, 4 steps) to 66 s (60 atoms, 4 k-points, 7 steps) on 16 vCPUs, summing to 5.0 min.", "r²SCAN single point, 10 runs: from 6 s (6 atoms, 105 k-points) to 87 s (36 atoms, 15 k-points, cell with vacuum) on 4 vCPUs (AMD EPYC), summing to 5.4 min.", "r²SCAN single point, 5 runs (cell with vacuum): from 17 s (36 atoms, 15 k-points) to 65 s (84 atoms, 9 k-points) on 16 vCPUs (AMD EPYC), summing to 2.9 min.", "r²SCAN single point with band energies, 4 runs (cell with vacuum): from 39 s (36 atoms, 15 k-points, bands at 26 k-points) to 3.0 min (84 atoms, 9 k-points, bands at 17 k-points) on 16 vCPUs (AMD EPYC), summing to 5.9 min.", "r²SCAN single point with band energies, 2 runs (6 atoms, bands at 1 k-point): 5 s (108 k-points) and 5 s (75 k-points) on 4 vCPUs (AMD EPYC).", "HSE06 single point (6 atoms, 108 k-points): 13 s on 16 vCPUs (AMD EPYC).", "HSE06 single point, 3 runs (24 atoms, 6 k-points, cell with vacuum): 7.2 to 11 min each on 16 vCPUs, summing to 29 min.", "HSE06 single point (60 atoms, 4 k-points, cell with vacuum): 3.1 h on 32 vCPUs (AMD EPYC).", "Together these used 113 vCPU-hours.", "These runs were for 4 cuts of its faces together."]}}